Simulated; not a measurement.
{"material": "amorphous SiO₂/largely crystalline HfO₂ with an oxide layer of 75% Ti and 25% Ho", "family": "dipole layers between amorphous silica and largely crystalline hafnia", "design": {"dopant": "Ho", "codopant": "Ti", "share": 75}, "added_cations_1e14_per_cm2": {"Ho": 1.81, "Ti": 5.44}, "method": "Learned potentials made this structure. NEP89 quenched the two films, and PET-MAD relaxed them, and then, with every mass set to 25 u, melted the middle of the stack at 5000 K, held it at 3200 K for 4.5 ps, cooled it to 1400 K in 9 ps and then to 100 K, and relaxed it. r²SCAN in our DFT code at 500 eV (PAW, Γ point, dipole correction) then relaxed it for up to 12 steps, towards 0.12 eV/Å. Atoms tagged 0 stayed where the potentials put them, and those tagged 2 moved as one body. The undoped stacks' and crystalline oxides' values were calculated beforehand in our DFT code, with the same PAW files. A threshold shift is the vacuum step of a blank, which is the same stack with a layer of HfO₂, less this stack's. The learned potential is poor for open 4f shells, so it melted Y in place of Ho, and only the DFT relaxation tells the two apart. There Ho is trivalent, with its 4f electrons held in the core, so their levels are left out of the gap.", "check_against_measurements": "This method missed its check: for six elements, differences between mean shifts were 0.32 V off, where 0.25 was allowed and predicting no change gives 0.44. That supports a large change's direction, and not its size. The other quantities are unchecked. No measured shift was compared for Ho. Measured with Ti alone, in other stacks: about +0.25 V for 1 nm of its oxide (Maeng et al., Applied Physics Letters 96, 082905, 2010).", "limits": "There is no silicon channel, gate metal or fixed charge, and the layer was put at the interface by hand. The potentials have no explicit long-range electrostatics. PET-MAD's energies favour large dipoles more than r²SCAN's do, so it probably exaggerates differences between layers. The slab's free faces can set its gap. The melt's height is fixed by an assumed volume for each oxide, which the added thickness mostly repeats.", "note": "This is one small glass. Its step scatters from glass to glass by 0.6 to 1.2 V, depending on the layer, so only the mean of many is a prediction. A state's shares are as our DFT code divides it among the atoms, and another division would give other shares.", "caution": "Some of these results are doubtful; see the notes after them.", "zero_of_the_shifts": "The blank only adds HfO₂ to HfO₂, which should shift nothing, yet its vacuum step lies 0.26 ± 0.05 V from that of the stack with no layer, for an unknown cause. So the zero of these shifts is unsure by about that much, and those from the blank were mostly more negative than the measured ones. This layer's mean shift is negative from the blank and positive from the stack with no layer, so the calculation doesn't show which way it moves a threshold.", "threshold_shift_of_all_cells_V": {"mean": -0.212, "standard_error": 0.063, "cells": 127, "mean_from_the_stack_with_no_layer": 0.057}, "r2SCAN": {"vacuum_step_hafnia_less_silica_eV": -1.372, "slab_gap_eV": 2.995, "highest_filled_state_shares": {"O": 0.94, "Si": 0.0, "Hf": 0.04, "Ti": 0.01, "Ho": 0.02}, "lowest_empty_state_shares": {"O": 0.17, "Si": 0.0, "Hf": 0.02, "Ti": 0.81, "Ho": 0.0}, "threshold_shift_V": -0.486, "largest_force_left_eV_per_angstrom": 0.11, "dopants": {"Ho": {"effective_coordination_number": 4.95, "oxygen_bond_angstrom": 2.25, "share_of_its_oxygens_on_Si": 0.09, "share_of_its_oxygens_on_Hf": 0.73}, "Ti": {"effective_coordination_number": 4.59, "oxygen_bond_angstrom": 1.9, "share_of_its_oxygens_on_Si": 0.17, "share_of_its_oxygens_on_Hf": 0.61}}, "Si_O_Si_bridges": 47, "oxygens_on_one_Si": 3, "O_O_bonds": 0}, "structure_from_the_learned_potentials": {"cell_angstrom": [10.5, 10.5, 29.0], "elements": "O O Si O Si O O O O O Si Si O O O O O O O Si O O Si O O O O O Si O O O O Si O Si O Si O O Si O O O Si O O O Si O Si Si Si Si Si O O O O O O O O O Si Si Si Si O Si O Si Hf O O O Hf Hf O O O O O O Hf Hf O O O O O O O O O O O O O O O Hf Hf O O Hf Hf O O Hf Hf O O O Hf O O Hf Hf Hf O Hf O O O O O Hf O O Hf Hf O Hf O O O O Hf Hf O O Hf Hf O Ti O Ti O Ho O O O O Ti O Ti Ti Ho O O O O O O O Ti", "tags": "00010011011110000011101100110101000001010110010010111111110011111000000011221221212122212111122122222211211112222122112211212112221121111212111211111111111111111111111", "positions_angstrom": [[3.497, 2.172, 6.214], [4.709, 10.22, 8.541], [0.591, 2.062, 8.576], [7.431, 2.562, 9.306], [2.102, 1.363, 6.224], [1.678, 7.81, 5.117], [0.797, 2.206, 10.169], [3.654, 4.069, 12.306], [9.574, 1.588, 8.233], [8.582, 0.428, 10.405], [6.917, 4.034, 9.686], [9.437, 5.173, 11.259], [5.717, 4.118, 10.763], [1.025, 2.388, 5.559], [9.637, 4.157, 6.307], [4.038, 8.484, 5.769], [7.383, 0.137, 8.184], [5.687, 0.768, 6.374], [4.9, 7.941, 10.7], [4.545, 5.029, 11.411], [10.317, 6.026, 10.194], [10.448, 8.305, 8.85], [4.624, 1.006, 9.533], [8.129, 4.735, 10.466], [1.365, 6.654, 7.497], [8.922, 6.267, 7.928], [8.253, 7.623, 10.124], [2.35, 7.868, 9.764], [2.509, 8.99, 5.875], [4.143, 6.582, 16.418], [2.26, 10.498, 5.349], [3.369, 0.809, 10.586], [4.19, 7.248, 8.145], [8.236, 1.189, 9.052], [9.948, 6.637, 5.582], [6.011, 10.142, 7.516], [7.526, 5.428, 5.888], [3.845, 7.228, 9.723], [5.747, 3.474, 6.289], [4.967, 7.903, 14.104], [4.978, 2.168, 6.829], [8.907, 6.347, 12.366], [10.148, 3.874, 11.879], [4.911, 2.234, 8.472], [9.001, 5.64, 6.436], [6.897, 8.009, 12.449], [5.216, 6.1, 6.249], [1.629, 1.094, 7.773], [0.467, 2.444, 11.738], [0.963, 3.523, 7.936], [5.235, 8.019, 12.369], [9.479, 7.054, 9.212], [4.467, 0.56, 11.86], [3.165, 2.878, 13.261], [8.312, 7.81, 11.732], [3.721, 5.677, 10.189], [4.957, 6.225, 12.468], [1.694, 2.523, 12.742], [6.573, 4.87, 8.342], [2.074, 9.091, 7.427], [7.829, 0.68, 13.001], [5.692, 0.974, 10.8], [10.21, 1.12, 12.271], [4.137, 1.587, 13.067], [8.938, 0.182, 11.939], [6.244, 4.941, 6.735], [4.938, 7.596, 6.777], [1.471, 7.997, 8.422], [6.199, 8.6, 7.049], [1.042, 6.544, 5.898], [1.518, 5.007, 5.614], [0.704, 3.779, 6.334], [9.766, 9.022, 19.783], [6.419, 5.2, 18.09], [6.386, 6.521, 22.068], [9.886, 3.998, 21.878], [6.414, 3.84, 19.79], [8.135, 5.406, 22.36], [8.131, 9.285, 23.814], [8.126, 10.374, 20.265], [6.385, 3.997, 21.876], [8.174, 5.14, 20.164], [2.885, 6.52, 22.07], [8.614, 7.422, 16.7], [4.634, 5.407, 22.36], [1.134, 0.158, 22.346], [8.138, 6.846, 23.88], [2.75, 1.907, 18.352], [9.884, 1.278, 22.06], [8.121, 2.576, 20.135], [2.757, 7.227, 18.731], [2.93, 4.581, 18.234], [4.776, 5.262, 20.23], [4.632, 9.286, 23.818], [4.635, 6.845, 23.883], [0.965, 2.444, 19.948], [6.382, 9.249, 21.865], [4.633, 4.032, 23.829], [9.885, 6.524, 22.058], [4.633, 1.59, 23.875], [9.885, 9.252, 21.863], [6.386, 7.996, 23.451], [4.502, 6.191, 18.454], [4.792, 0.064, 20.114], [2.885, 9.247, 21.864], [8.383, 6.344, 18.421], [9.862, 3.636, 19.801], [4.697, 2.728, 19.862], [1.358, 4.882, 16.38], [1.134, 5.406, 22.359], [9.885, 7.994, 23.445], [1.136, 4.032, 23.831], [1.134, 1.59, 23.877], [1.165, 5.017, 20.167], [2.885, 7.995, 23.451], [2.884, 1.273, 22.059], [6.954, 2.03, 15.426], [6.373, 3.71, 16.318], [9.885, 2.74, 23.458], [6.384, 2.739, 23.457], [1.131, 2.414, 16.508], [0.887, 0.963, 18.174], [8.133, 4.032, 23.833], [6.668, 2.545, 18.12], [2.883, 3.996, 21.875], [5.278, 7.95, 18.61], [1.09, 9.897, 16.795], [4.633, 0.157, 22.344], [1.13, 6.845, 23.88], [6.384, 1.273, 22.062], [8.103, 1.13, 18.658], [2.755, 3.394, 19.886], [8.134, 1.59, 23.879], [4.785, 1.24, 18.281], [0.857, 10.285, 19.894], [7.899, 7.893, 19.57], [9.921, 4.85, 18.126], [1.133, 9.285, 23.817], [1.25, 5.992, 18.28], [8.134, 0.16, 22.345], [9.712, 2.214, 18.075], [8.306, 4.487, 16.242], [6.256, 9.226, 19.712], [2.884, 2.739, 23.454], [9.6, 2.498, 14.904], [8.348, 1.207, 14.677], [3.962, 10.447, 17.114], [10.112, 3.793, 16.06], [9.439, 10.059, 18.068], [8.28, 6.26, 14.819], [1.117, 7.36, 16.656], [6.038, 5.224, 14.953], [10.149, 5.118, 14.666], [4.653, 9.596, 12.456], [4.442, 6.297, 14.605], [2.557, 6.414, 14.204], [0.999, 6.397, 15.057], [2.678, 3.349, 16.579], [3.041, 8.63, 16.994], [10.193, 7.773, 14.688], [3.124, 3.444, 14.771], [9.237, 9.082, 12.109], [6.525, 10.483, 18.15], [4.547, 2.959, 16.854], [9.005, 10.16, 15.445], [10.272, 7.255, 18.999], [10.012, 8.891, 16.236]]}, "structure_after_r2SCAN": {"cell_angstrom": [10.5, 10.5, 29.0], "elements": "O O Si O Si O O O O O Si Si O O O O O O O Si O O Si O O O O O Si O O O O Si O Si O Si O O Si O O O Si O O O Si O Si Si Si Si Si O O O O O O O O O Si Si Si Si O Si O Si Hf O O O Hf Hf O O O O O O Hf Hf O O O O O O O O O O O O O O O Hf Hf O O Hf Hf O O Hf Hf O O O Hf O O Hf Hf Hf O Hf O O O O O Hf O O Hf Hf O Hf O O O O Hf Hf O O Hf Hf O Ti O Ti O Ho O O O O Ti O Ti Ti Ho O O O O O O O Ti", "tags": "00010011011110000011101100110101000001010110010010111111110011111000000011221221212122212111122122222211211112222122112211212112221121111212111211111111111111111111111", "positions_angstrom": [[3.497, 2.172, 6.214], [4.709, 10.22, 8.541], [0.591, 2.062, 8.576], [7.427, 2.553, 9.294], [2.102, 1.363, 6.224], [1.678, 7.81, 5.117], [0.811, 2.181, 10.164], [3.69, 4.073, 12.288], [9.574, 1.588, 8.233], [8.608, 0.42, 10.392], [6.94, 4.028, 9.672], [9.468, 5.152, 11.24], [5.745, 4.096, 10.748], [1.025, 2.388, 5.559], [9.637, 4.157, 6.307], [4.038, 8.484, 5.769], [7.383, 0.137, 8.184], [5.687, 0.768, 6.374], [4.876, 7.961, 10.71], [4.587, 5.021, 11.386], [10.335, 6.022, 10.18], [10.448, 8.305, 8.85], [4.637, 1.002, 9.531], [8.168, 4.704, 10.446], [1.365, 6.654, 7.497], [8.922, 6.267, 7.928], [8.253, 7.596, 10.122], [2.343, 7.851, 9.765], [2.509, 8.99, 5.875], [4.161, 6.475, 16.344], [2.26, 10.498, 5.349], [3.4, 0.796, 10.601], [4.19, 7.248, 8.145], [8.236, 1.189, 9.052], [9.948, 6.637, 5.582], [6.011, 10.142, 7.516], [7.526, 5.428, 5.888], [3.844, 7.234, 9.721], [5.747, 3.474, 6.289], [4.971, 7.838, 14.086], [4.978, 2.168, 6.829], [8.918, 6.312, 12.349], [10.185, 3.856, 11.865], [4.911, 2.234, 8.472], [9.001, 5.64, 6.436], [6.929, 8.009, 12.437], [5.216, 6.1, 6.249], [1.629, 1.094, 7.773], [0.492, 2.42, 11.729], [0.963, 3.523, 7.936], [5.27, 8.005, 12.367], [9.486, 7.051, 9.207], [4.519, 0.544, 11.853], [3.206, 2.863, 13.216], [8.34, 7.788, 11.727], [3.747, 5.679, 10.184], [5.052, 6.202, 12.424], [1.741, 2.489, 12.704], [6.573, 4.87, 8.342], [2.074, 9.091, 7.427], [7.837, 0.606, 12.96], [5.727, 0.954, 10.779], [10.232, 1.1, 12.271], [4.2, 1.592, 13.045], [8.977, 0.147, 11.913], [6.244, 4.941, 6.735], [4.938, 7.596, 6.777], [1.471, 7.997, 8.422], [6.199, 8.6, 7.049], [1.042, 6.544, 5.898], [1.518, 5.007, 5.614], [0.704, 3.779, 6.334], [9.776, 8.89, 19.702], [6.428, 5.066, 18.0], [6.4, 6.37, 21.983], [9.9, 3.847, 21.793], [6.427, 3.699, 19.706], [8.15, 5.255, 22.275], [8.146, 9.134, 23.729], [8.149, 10.246, 20.171], [6.4, 3.846, 21.792], [8.189, 5.001, 20.072], [2.9, 6.37, 21.985], [8.618, 7.265, 16.614], [4.649, 5.256, 22.275], [1.148, 0.007, 22.261], [8.153, 6.695, 23.795], [2.774, 1.778, 18.285], [9.899, 1.127, 21.975], [8.141, 2.432, 20.046], [2.77, 7.108, 18.621], [2.952, 4.462, 18.165], [4.794, 5.127, 20.143], [4.647, 9.135, 23.733], [4.65, 6.694, 23.798], [0.977, 2.311, 19.859], [6.397, 9.098, 21.78], [4.648, 3.881, 23.744], [9.9, 6.373, 21.973], [4.647, 1.439, 23.79], [9.9, 9.101, 21.778], [6.4, 7.845, 23.366], [4.52, 6.071, 18.377], [4.807, -0.08, 20.024], [2.9, 9.096, 21.779], [8.392, 6.216, 18.344], [9.873, 3.495, 19.718], [4.715, 2.591, 19.775], [1.383, 4.768, 16.304], [1.148, 5.255, 22.274], [9.9, 7.843, 23.36], [1.15, 3.881, 23.746], [1.149, 1.439, 23.792], [1.173, 4.881, 20.077], [2.9, 7.844, 23.366], [2.899, 1.122, 21.974], [6.972, 1.881, 15.407], [6.39, 3.592, 16.248], [9.9, 2.589, 23.373], [6.399, 2.588, 23.372], [1.17, 2.305, 16.448], [0.921, 0.83, 18.095], [8.148, 3.881, 23.748], [6.692, 2.422, 18.036], [2.898, 3.846, 21.79], [5.291, 7.82, 18.543], [1.127, 9.749, 16.723], [4.648, 0.006, 22.26], [1.145, 6.694, 23.796], [6.399, 1.122, 21.977], [8.126, 0.998, 18.558], [2.772, 3.258, 19.808], [8.149, 1.439, 23.794], [4.807, 1.09, 18.201], [0.874, 10.149, 19.803], [7.917, 7.765, 19.479], [9.933, 4.709, 18.029], [1.148, 9.134, 23.732], [1.261, 5.868, 18.203], [8.149, 0.009, 22.26], [9.732, 2.079, 17.979], [8.309, 4.352, 16.154], [6.282, 9.098, 19.629], [2.899, 2.588, 23.37], [9.616, 2.376, 14.86], [8.368, 1.083, 14.646], [3.963, 10.299, 17.056], [10.13, 3.679, 16.019], [9.464, 9.912, 17.985], [8.294, 6.125, 14.771], [1.118, 7.233, 16.57], [6.065, 5.13, 14.9], [10.153, 4.998, 14.616], [4.715, 9.597, 12.487], [4.468, 6.208, 14.546], [2.583, 6.319, 14.114], [1.022, 6.272, 14.972], [2.716, 3.237, 16.53], [3.05, 8.49, 16.899], [10.2, 7.637, 14.612], [3.167, 3.413, 14.725], [9.291, 9.051, 12.074], [6.548, 10.343, 18.065], [4.567, 2.829, 16.787], [9.054, 10.037, 15.377], [10.282, 7.119, 18.917], [10.05, 8.749, 16.166]]}, "notes_on_the_results": {"known_limit": "Where our DFT code holds a lanthanide's 4f shell in the core, it uses pslibrary's PAW files with an added f projector. That projector was set by agreement with VASP, so a repeat in VASP isn't wholly independent. "}, "run_times": ["melt and quench of 2 cells with the learned potential PET-MAD, 64 runs (167 atoms): 1,998 to 6,622 s each on 4 vCPUs (AMD EPYC, Intel Xeon).", "r²SCAN relaxation in our DFT code, 128 runs (167 atoms): 124 to 1,223 s each on 16 vCPUs (AMD EPYC, Intel Xeon).", "HSE06 single point in our DFT code, 4 runs (167 atoms): 518 to 1,206 s each on 16 vCPUs (AMD EPYC, Intel Xeon)."]}